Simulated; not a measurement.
{"formula": "Ti6FeZn", "space_group": "I4/mmm", "property": "magnetic ordering temperature, exchange couplings and magnons", "method": {"name": "r²SCAN linear response, with a classical Monte Carlo", "program": "The DFT code and UppASD 6.0.2"}, "notes": ["The spins are turned slightly, with all the electrons free to relax, and the energy is mapped on E = −Σ J e·e over pairs of unit vectors, so a positive J favours parallel spins.", "The response is on a k-mesh of 864 points, with 92 empty bands and a smearing of 0.1 eV.", "The Curie–Weiss temperature is much rougher than an ordering temperature, and can have the wrong sign where couplings compete.", "A coupling's neighbours are the number of such pairs that an atom of its first site has, on average.", "An element's sites are numbered as they come in the structure.", "The remaining notes are on the crystal's structure and ground state.", "r²SCAN puts the magnetic metals Cr, Fe and Co too low in energy beside many of their compounds, so one that has been made can seem unstable, most of all where that element is among its competing phases.", "r²SCAN can give a metal moments that are too large, or that the real one lacks, and can choose the wrong order."], "caution": "Some of these results are doubtful; see the notes after them.", "structure": {"cell": {"a": 4.233, "c": 14.137}, "sites": [["Ti", "4e", 0, 0, 0.249], ["Ti", "8g", 0, 0.5, 0.1135], ["Fe", "2a", 0, 0, 0], ["Zn", "2b", 0, 0, 0.5]], "relaxed_in": "r²SCAN", "starting_structure": "a calculated one from the Alexandria database"}, "values": {"curie_temperature_K": 394, "mean_field_temperature_K": 481, "curie_weiss_temperature_K": 481, "model_keeps_the_order": true, "magnon_bandwidth_meV": 200, "mean_spins_within_spheres_μB": {"Fe": 1.72}, "chief_couplings": [{"pair": "Fe–Fe", "distance_Å": 4.23, "neighbours": 4, "J_meV": 10.0}, {"pair": "Fe–Fe", "distance_Å": 5.99, "neighbours": 4, "J_meV": 13.2}, {"pair": "Fe–Fe", "distance_Å": 7.68, "neighbours": 8, "J_meV": 2.6}, {"pair": "Fe–Fe", "distance_Å": 8.47, "neighbours": 4, "J_meV": 1.4}, {"pair": "Fe–Fe", "distance_Å": 9.73, "neighbours": 16, "J_meV": 0.8}]}, "ground_state": {"method": "r²SCAN", "program": "dft", "energy_above_hull_meV_per_atom": 71, "magnetic_order": "ferrimagnetic", "kind_of_order_is_decided_in_this_method": false}, "notes_on_the_results": {"notes": ["In this calculation it is a metal. The moments on Ti1 (0.12 μB) and Ti2 (0.43 μB) count as induced, and not as spins.", "All of one atom's couplings add up to: Fe +124 meV. The model fades them out between 7 and 14 Å, and each sum is of the faded ones, though the chief couplings are given whole.", "In the model this order is stable against every small turn, so no spiral, canting or other order lies lower.", "The magnons are from linear spin-wave theory without anisotropy, and the stiffness D of ħω = Dq² is 2700 meV Å², the geometric mean of three principal values that run from 2400 to 2900. That is an exchange stiffness A of 5.0 pJ/m. The stiffness is for the crystal's own net moment, which is 0.34 times the sum of the model's spins. With the two so far apart, neither stiffness is given as a value. The higher magnons would be broadened by the electrons' spin flips.", "The remaining notes are on the crystal's structure and ground state.", "The magnetic order is undecided, since the lowest states are too close to rank with confidence."]}, "run_times": {"this_property": ["r²SCAN single point (8 atoms, 147 k-points, spin-polarised, light settings): 11 s on 4 vCPUs (Intel Xeon).", "r²SCAN single point with exchange couplings (8 atoms, 864 k-points, spin-polarised): 7.2 min on 16 vCPUs (AMD EPYC).", "UppASD, classical Heisenberg Monte Carlo temperature scan with the model's ground state and spin waves (1 spin and 42 couplings per cell, supercells of some thousands of spins): 32 s on 16 vCPUs (AMD EPYC).", "Together these used 2.1 vCPU-hours."]}}